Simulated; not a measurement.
{"formula": "SiP", "space_group": "R-3m", "property": "dielectric response", "method": {"name": "r²SCAN perturbation theory for the field, and r²SCAN+rVV10 finite displacements for the vibrations, at 0 K", "program": "dft", "known_error": "In our tests against measurements, in r²SCAN, electronic permittivities of main-group and closed-shell compounds were typically 4% too high (65 crystals), and static ones under 20 were 4% off (85, mostly measured at room temperature)."}, "notes": ["In our tests on crystals that have gaps under 1.5 eV and no Pb or Bi, the electronic permittivity was up to 40% off.", "The indices and the reflectance, at normal incidence, hold well below the gap and above the vibrations, and the polarisability is by Clausius and Mossotti's relation. A single permittivity is a mean over directions, and the single index and the reflectance follow from the mean electronic permittivity. The principal indices are listed lowest first, and the birefringence is their spread.", "Tensors have x along a and y in the plane of a and b, and a Born tensor is that of the atom at its site's listed position, with a row for each direction of the field.", "The listed frequencies are harmonic, at Γ and transverse, with each degenerate set given once. Stability away from Γ wasn't calculated."], "caution": "The crystal's structure or ground state is in some doubt; see the notes after the results.", "structure": {"cell": {"a": 3.527, "c": 22.805}, "sites": [["Si", "6c", 0, 0, 0.0512], ["P", "6c", 0, 0, 0.2388]], "relaxed_in": "r²SCAN+rVV10", "starting_structure": "a calculated one from the Alexandria database"}, "values": {"static_permittivity": 9.58, "electronic_permittivity": 8.92, "ionic_permittivity": 0.67, "refractive_index": 2.99, "principal_refractive_indices": [2.64, 3.145, 3.145], "birefringence": 0.504, "reflectance_below_the_gap": 0.248, "electronic_polarisability_Å3_per_formula_unit": 7.09, "static_permittivity_tensor": [[10.8, 0, 0], [0, 10.8, 0], [0, 0, 7.06]], "electronic_permittivity_tensor": [[9.89, 0, 0], [0, 9.89, 0], [0, 0, 6.97]], "born_charges_e": [{"site": "Si", "mean": 1.26, "tensor": [[1.66, 0, 0], [0, 1.66, 0], [0, 0, 0.46]]}, {"site": "P", "mean": -1.26, "tensor": [[-1.66, 0, 0], [0, -1.66, 0], [0, 0, -0.46]]}], "infrared_active_frequencies_cm-1": [443, 485], "permittivity_that_each_adds": [0.03, 0.64], "other_optical_frequencies_cm-1": [115, 238, 486, 559], "highest_polar_longitudinal_frequency_cm-1": 508}, "measured": ["Measured on SiP (Cmc21): highest zone-centre phonon 554 cm⁻¹ (polarised Raman)."], "ground_state": {"method": "r²SCAN+rVV10", "program": "dft", "energy_above_hull_meV_per_atom": 0, "magnetic_order": "none"}, "notes_on_the_results": {"notes": ["Of the 0.67 that the ions add to the mean permittivity, 0.64 comes from the vibration at 485 cm⁻¹ (kinetic energy 52% Si and 48% P). The polar vibrations' mean frequency, weighted by what each adds and taken over inverse squares, is 485 cm⁻¹.", "The lowest optical vibration's kinetic energy is 55% P and 45% Si, and the highest one's 85% Si and 15% P.", "The structure's symmetry forbids piezoelectricity.", "The remaining notes are on the crystal's structure and ground state.", "At its size, the gap in r²SCAN+rVV10 is typically 20 to 40% too narrow, by our tests, and can be under half the real one."]}, "run_times": {"this_property": ["r²SCAN+rVV10 finite-difference Γ-point phonons with their ground state (4 atoms, 242 k-points): 11 s on 16 vCPUs (Intel Xeon).", "r²SCAN DFPT permittivity and Born charges with their ground state (4 atoms, 242 k-points, 512-point k-mesh for the density and further k-points of its own for the field's response): 40 s on 4 vCPUs (Intel Xeon).", "Together these used 5.6 vCPU-minutes."]}}